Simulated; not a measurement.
{"formula": "TlCoF3", "space_group": "Pm-3m", "property": "phonon spectrum", "method": {"name": "harmonic phonons by finite displacements in r²SCAN+U", "program": "The DFT code for the forces and phonopy 4.13 for the dynamical matrices, with our own scripts for the force constants, their interpolation and the sums", "known_error": "In our tests of r²SCAN on magnetic insulators, mostly with a U, the highest optical frequency at Γ, without any longitudinal shift, was typically 1% from the measured one and at worst 35% (17 crystals), and the entropy, which lacks the spins' part, up to 22% too low (4). Those tests had phonopy's usual interpolation, and not this one, which hasn't been tested against measurement. It's least sure for the softest sound waves, which it can make too stiff or too soft, and so for the displacements, above all in layers, chains or molecules."}, "notes": ["The force constants are from frozen waves at 6 distinct wavevectors, on a superlattice that is at least 11 Å across.", "Its magnetic state has less symmetry than its space group, as has any distortion that comes with it, which can split modes, and where it makes two kinds of one named point, the softer is listed.", "The sums over the modes are given whether or not the crystal survives to each temperature, and leave out anharmonicity, thermal expansion and the spins' part.", "An instability between the calculated wavevectors could be missed, as could a weak one to a uniform strain.", "The Debye temperature is that of a Debye spectrum with the same mean frequency, and can lie far from the usual one, which rests on the sound waves.", "The vibrations are calculated without spin–orbit coupling, which can shift them with such heavy atoms.", "The remaining notes are on the crystal's structure and ground state.", "In our tests on five chlorides and bromides, the gap in r²SCAN with a U was up to 1.5 eV too narrow. We have tested no fluoride, whose gap may be several eV too narrow.", "r²SCAN+U can choose the wrong magnetic order, or give one to a crystal that really has none."], "caution": "Some of these results are doubtful; see the notes after them.", "values": {"has_imaginary_modes": false, "highest_frequency_cm-1": 485, "optical_frequencies_at_gamma_cm-1": [78, 78, 82, 170, 170, 173, 192, 198, 198, 371, 381, 381], "frequencies_at_zone_boundary_cm-1": {"M": [45, 57, 57, 118, 134, 154, 166, 180, 182, 241, 253, 261, 268, 374, 452], "X": [45, 48, 78, 101, 107, 158, 161, 184, 189, 200, 211, 317, 374, 380, 393], "R": [58, 58, 61, 108, 112, 112, 180, 180, 185, 235, 251, 251, 268, 268, 484]}, "dispersion_cm-1": {"(ζ, 0, 0)": {"ζ = 0": [0, 0, 0, 78, 78, 82, 170, 170, 173, 192, 198, 198, 371, 381, 381], "ζ = 1/8*": [22, 22, 38, 81, 83, 101, 171, 172, 181, 191, 199, 215, 373, 382, 384], "ζ = 1/4*": [38, 38, 60, 88, 90, 144, 169, 174, 185, 191, 204, 259, 374, 382, 389], "ζ = 3/8*": [44, 46, 73, 97, 100, 164, 166, 177, 183, 198, 209, 301, 374, 381, 392], "ζ = 1/2": [45, 48, 78, 101, 107, 158, 161, 184, 189, 200, 211, 317, 374, 380, 393]}, "(ζ, ζ, 0)": {"ζ = 0": [0, 0, 0, 78, 78, 82, 170, 170, 173, 192, 198, 198, 371, 381, 381], "ζ = 1/8*": [28, 30, 49, 85, 93, 111, 171, 176, 189, 190, 207, 220, 370, 378, 394], "ζ = 1/4*": [44, 45, 64, 102, 117, 157, 169, 181, 189, 191, 224, 262, 337, 379, 427], "ζ = 3/8*": [46, 54, 61, 124, 125, 163, 165, 179, 185, 218, 240, 269, 295, 376, 447], "ζ = 1/2": [45, 57, 57, 118, 134, 154, 166, 180, 182, 241, 253, 261, 268, 374, 452]}, "(ζ, ζ, ζ)": {"ζ = 0": [0, 0, 0, 78, 78, 82, 170, 170, 173, 192, 198, 198, 371, 381, 381], "ζ = 1/8*": [33, 33, 56, 95, 95, 117, 177, 177, 183, 204, 204, 225, 370, 370, 404], "ζ = 1/4": [49, 49, 61, 124, 124, 157, 171, 184, 184, 210, 210, 268, 336, 336, 461], "ζ = 3/8*": [56, 56, 59, 124, 125, 125, 183, 183, 203, 228, 228, 241, 294, 294, 484], "ζ = 1/2": [58, 58, 61, 108, 112, 112, 180, 180, 185, 235, 251, 251, 268, 268, 484]}}, "density_of_states": {"bin_width_cm-1": 25, "percent_of_modes": [0, 8, 12, 2, 7, 8, 9, 16, 9, 3, 4, 4, 3, 3, 4, 2, 1, 2, 2, 1]}, "mean_frequency_cm-1": 193, "mean_frequency_by_element_cm-1": {"Tl": 56, "Co": 208, "F": 234}, "debye_temperature_of_the_mean_frequency_K": 371, "widest_gap_cm-1": 0, "zero_point_energy_meV_per_atom": 36.0, "vibrational_free_energy_meV_per_atom": {"50 K": 35, "100 K": 31, "200 K": 12, "298 K": -17, "600 K": -148, "1000 K": -381}, "vibrational_entropy_J_per_K_mol_atoms": {"50 K": 4.4, "100 K": 11.7, "200 K": 24.0, "298 K": 32.8, "600 K": 49.4, "1000 K": 61.9}, "isochoric_heat_capacity_J_per_K_mol_atoms": {"50 K": 7.1, "100 K": 14.4, "200 K": 20.7, "298 K": 22.8, "600 K": 24.4, "1000 K": 24.7}, "isochoric_specific_heat_at_298_K_J_per_g_K": 0.356, "mean_on_site_force_constant_N_per_m": {"Tl": 44, "Co": 173, "F": 73}, "rms_displacement_along_one_axis_at_298_K_Å": {"Tl": 0.117, "Co": 0.078, "F": 0.115}, "rms_displacement_along_one_axis_at_0_K_Å": {"Tl": 0.04, "Co": 0.041, "F": 0.068}}, "structure": {"cell": {"a": 4.136}, "sites": [["Tl", "1a", 0, 0, 0], ["Co", "1b", 0.5, 0.5, 0.5], ["F", "3c", 0, 0.5, 0.5]], "relaxed_in": "r²SCAN+U (U = 2.3 eV on Co)", "starting_structure": "a calculated one from the Materials Cloud three-dimensional crystals database, as copied in the data set Massive Atomic Diversity"}, "ground_state": {"method": "r²SCAN+U", "program": "dft", "energy_above_hull_meV_per_atom": 0, "magnetic_order": "antiferromagnetic"}, "notes_on_the_results": {"notes": ["Those differ slightly, which adds to the error of any difference between the runs, and can by itself fail a check.", "For the interpolation, each force constant is shared among its pair's periodic images, with weights that fall as the seventh power of their distance, and the shares are then adjusted to meet Born and Huang's conditions of rotational invariance and zero stress. That leaves the modes at the superlattice's own wavevectors as they were calculated.", "No Born charges could be had, so the LO–TO splitting is left out near Γ, and the top of each band of modes may be too low. So may the highest frequency, and any gap between the bands may be too wide or not be real.", "The zone's boundary is listed only where a wave doubles the cell. The softest mode there has 100% of its kinetic energy on Tl, and moves the atoms mostly across the wavevector. Tl moves furthest.", "The spectrum has no gap wider than 6 cm⁻¹.", "The forces are those of its calculated antiferromagnetic order at 0 K.", "Its d or f orbitals are ordered, and how its modes split depends on which of their states the search found.", "The dispersion's lines are in the reciprocal axes of the conventional cell, and run from Γ up to the wave that doubles the primitive cell. A point with * is interpolated, which is least sure for the lowest branches, and can make a real mode imaginary, or an imaginary one real. The moments make some equivalent directions unlike. Each line is only one of those, and its indices don't say which. Without the LO–TO splitting, its longitudinal modes may be too low at ζ = 0, and any interpolated point is less sure."]}, "run_times": {"this_property": ["r²SCAN+U single point, 12 runs (10 atoms, 4×4×4 k-mesh, spin-polarised): 10 to 34 s each on 4 vCPUs (AMD EPYC), summing to 4.1 min.", "r²SCAN+U single point, 18 runs (20 atoms, 32 k-points, spin-polarised): 14 to 25 s each on 16 vCPUs, summing to 5.5 min.", "PBEsol+U single point (10 atoms, 4×4×4 k-mesh, spin-polarised): 9 s on 4 vCPUs (AMD EPYC).", "PBEsol+U search for the lowest filling of the orbitals, 3 runs (10 atoms, 16 k-points, spin-polarised, light settings): 6 to 57 s each on 4 vCPUs (AMD EPYC), summing to 85 s.", "PBEsol+U single point, 7 runs (10 atoms, spin-polarised): from 5 s (48 k-points, light settings) to 15 s (4×4×4 k-mesh) on 4 vCPUs (AMD EPYC), summing to 68 s.", "PBEsol+U relaxation (10 atoms, 4×4×4 k-mesh, spin-polarised, 7 steps): 26 s on 4 vCPUs (AMD EPYC).", "PBEsol+U relaxation, 2 runs (10 atoms, spin-polarised): 14 s (4×4×4 k-mesh, 5 steps) and 16 s (300 k-points, 2 steps) on 16 vCPUs (AMD EPYC).", "PBEsol+U single point with band energies, 2 runs (10 atoms, 300 k-points, spin-polarised): 11 s (bands at 86 k-points) and 15 s (bands at 136 k-points) on 16 vCPUs (AMD EPYC).", "PBEsol+U single point with band energies (10 atoms, 300 k-points, bands at 22 k-points, spin-polarised): 22 s on 4 vCPUs (AMD EPYC).", "PBEsol+U DFPT permittivity and Born charges with their ground state (10 atoms, 72 k-points, further k-points of its own for the field's response, spin-polarised): 57 s on 16 vCPUs (AMD EPYC).", "phonopy, phonon spectrum and thermal properties from given force constants (5 atoms): 2 s on 4 vCPUs (AMD EPYC).", "phonopy, phonon spectrum and thermal properties from given force constants (5 atoms): 1 s on 1 vCPU (Intel Xeon).", "phonopy, phonon density of states from given force constants (5 atoms): 1 s on 1 vCPU (Intel Xeon).", "phonopy, phonon dispersion from given force constants (5 atoms): 1 s on 1 vCPU (Intel Xeon).", "Together these used 2.5 vCPU-hours."]}}